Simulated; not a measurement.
{"formula": "AcMn3Cr4O12", "space_group": "Im-3", "property": "magnetic ordering temperature, exchange couplings and magnons", "method": {"name": "r²SCAN+U (U = 1.7 eV on Mn and 1 eV on Cr) fit to collinear orders' energies, with a classical Monte Carlo", "program": "The DFT code and UppASD 6.0.2", "known_error": "On oxides and fluorides with a U it was mostly too low, and came within a quarter of the measured ordering temperature for 7 of 9 in our first test but only 1 of 11 in a second, where it gave 0.1 to 2 times the measured one, and it was far too high for a ferromagnetic iodide."}, "notes": ["The couplings are from the energies of collinear orders, with the relaxed crystal held. 23 runs were made, in cells of up to 40 atoms. The k-meshes have 27 to 64 points.", "The Curie–Weiss temperature is much rougher than an ordering temperature, and can have the wrong sign where couplings compete.", "A coupling's neighbours are the number of such pairs that an atom of its first site has, on average.", "With a U the couplings and magnons may still be too strong. Classical spins order too low, which can hide that in the temperature.", "The values leave out spin–orbit coupling.", "The remaining notes are on the crystal's structure and ground state.", "In our tests on oxides, the gap in r²SCAN with a U missed measured ones by 0.5 eV on average, and was about as often too wide as too narrow.", "r²SCAN+U can choose the wrong magnetic order, or give one to a crystal that really has none."], "caution": "Some of these results are doubtful; see the notes after them.", "values": {"neel_temperature_K": 80, "mean_field_temperature_K": 137, "curie_weiss_temperature_K": 87, "model_keeps_the_order": true, "magnon_bandwidth_meV": 26, "fastest_magnon_speed_km_per_s": 8.2, "mean_spins_with_what_they_induce_μB": {"Mn": 4.0, "Cr": 3.0}, "chief_couplings": [{"pair": "Mn–Cr", "distance_Å": 3.22, "neighbours": 8, "spins": "half opposed", "J_meV": 7.23}, {"pair": "Mn–Cr", "distance_Å": 6.18, "neighbours": 8, "spins": "half opposed", "J_meV": 0.13}, {"pair": "Mn–Mn", "distance_Å": 3.72, "neighbours": 4, "spins": "opposed", "J_meV": -4.24}, {"pair": "Mn–Mn", "distance_Å": 5.27, "neighbours": 8, "spins": "parallel", "J_meV": -0.14}, {"pair": "Mn–Mn", "distance_Å": 6.45, "neighbours": 8, "spins": "opposed", "J_meV": -0.11}, {"pair": "Cr–Cr", "distance_Å": 3.72, "neighbours": 6, "spins": "opposed", "J_meV": -6.02}, {"pair": "Cr–Cr", "distance_Å": 5.27, "neighbours": 6, "spins": "parallel", "J_meV": -0.4}, {"pair": "Cr–Cr", "distance_Å": 6.45, "neighbours": 6, "spins": "opposed", "J_meV": -0.28}]}, "structure": {"cell": {"a": 7.448}, "sites": [["Mn", "6b", 0, 0.5, 0.5], ["Cr", "8c", 0.25, 0.25, 0.25], ["Ac", "2a", 0, 0, 0], ["O", "24g", 0, 0.1787, 0.3122]], "relaxed_in": "r²SCAN+U (U = 1.7 eV on Mn and 1 eV on Cr)", "starting_structure": "a calculated one from the Alexandria database"}, "ground_state": {"method": "r²SCAN+U", "program": "dft", "energy_above_hull_meV_per_atom": 0, "magnetic_order": "antiferromagnetic"}, "notes_on_the_results": {"notes": ["They are fitted to E = −Σ J e·e over pairs of unit vectors, so a positive J favours parallel spins. There are 16 couplings, out to 7.4 Å, which take in those of longer bonds. Of the couplings, 8 are too small to tell from none, and taken as none. The fit misses the energies by 0.17 meV per spin, where those energies span 54 meV per spin.", "All of one atom's couplings add up to: Mn +16.8, Cr +35.4 meV. In such a sum each counts as positive where it favours this order. In the model, parallel spins lie 4.0 meV per spin above this order, with the structure held.", "In the model this order is stable against every small turn, so no spiral, canting or other order lies lower.", "Couplings that oppose this order cancel 50% of those that favour it. The Monte Carlo's figure is sensitive to errors in that share.", "The magnons are from linear spin-wave theory without anisotropy. The lowest branch's long waves travel at up to 0.33 km/s. Another branch, with little or no gap, reaches 8.2 km/s, by the same theory in our own scripts. The second is taken as the magnons' speed.", "With the same couplings, quantum spins that all had one S would have mean-field and Curie–Weiss temperatures (S + 1)/S times as large as these classical ones. But the model's moments differ in size, and if the real spins do too, no such factor holds."]}, "run_times": {"this_property": ["r²SCAN+U single point, 7 runs (spin-polarised): from 15 s to 61 s (both of those: 20 atoms, 4×4×4 k-mesh) on 4 vCPUs (AMD EPYC), summing to 4.8 min.", "r²SCAN+U single point, 16 runs (40 atoms, spin-polarised): from 22 s (3×3×3 k-mesh) to 2.5 min (30 k-points) on 16 vCPUs, summing to 18 min.", "UppASD, classical Heisenberg Monte Carlo temperature scan with the model's ground state and spin waves (14 spins and 228 couplings per cell, supercells of some thousands of spins): 17 s on 16 vCPUs (Intel Xeon).", "Together these used 5.3 vCPU-hours."]}}